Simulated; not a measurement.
{"property": "formation energy and charge levels of a defect in a 2D semiconductor or insulator", "host": "monolayer WSe₂ (2H)", "formula": "WSe2", "defect": "an adatom of Pt", "symbol": "Pt_ad", "series": ["Adatoms on monolayer WSe₂, with what is put in changing", "Monolayers with Pt as an adatom, with the host changing", "Pt_ad in monolayer WSe₂, with the biaxial strain changing"], "method": "Plane-wave PAW DFT in our DFT code, on a free-standing monolayer that repeats only in its plane, with no symmetry and no vibrations. r²SCAN+rVV10 made 100 rough relaxations in a cell of 48 sites at one k-point, from different sites, remade bonds, random moves and net spins, and from the lowest neutral shapes among 120 relaxations in the learned potential PET-MAD and in another. r²SCAN+rVV10 relaxed the lowest few at each charge in the main cell of 108 sites at Γ, and HSE06, which has no dispersion here, relaxed the lowest few of those, and each charge's shape at the next. r²SCAN+rVV10 also tried HSE06's lowest. rev-vdW-DF2 relaxed only r²SCAN+rVV10's lowest, or failing that HSE06's. Each of these three functionals has its own lattice, which is held. Forces were brought under 0.025 eV/Å. The charges from −2 to +2 were tried. The screened hybrid is a single point on HSE06's structure. It is r²SCAN with a share of exact exchange that follows the sheet's calculated screening, from 6% at short range to 100% at long range. Spin–orbit coupling is only in the values that name it, which are single points with any moment along the normal. Each listed charge's lowest state in the main cell was tested by our DFT code's search for lower electronic states. A charged cell is corrected to a lone defect by our own form of the dielectric-slab correction (after Komsa and others, Phys. Rev. X 4, 031044), with r²SCAN+rVV10's static polarisabilities and the far atoms' potentials.", "lab_check_and_known_error": "This kind missed its lab check for levels, sites and ionisation energies, and passed it for the type of doping. The levels were measured by tunnelling in Mo and W dichalcogenides on substrates, while these sheets are free, and are themselves uncertain by 0.1 to 0.35 eV. With spin–orbit shifts added, HSE06's one-electron levels missed 21 measured depths by 0.30 eV on average (14% of the gap, against a mark of 10%), mostly by being shallower, and ordered 87% of clearly different pairs rightly. Its charge transition levels missed 12 by 0.29 eV (15%), the screened hybrid's by 0.27 (14%), and both ordered only 55% rightly. HSE06 had the measured type of doping in 24 of 26 cases, and the site, shape or spin in 10 of 14, some of them measured on thicker crystals, and two hosts' ionisation energies missed by 3% on average. Before doubtful measurements were set aside those were 25 of 29, 10 of 15 and, for three hosts, 6%. No formation energy was checked against a measurement. In r²SCAN+rVV10, and mostly in Mo and W dichalcogenides, a cell about twice as large moved formation energies and levels by 0.02 eV on average (under 1% of the mean energy or gap), though a shallow carrier's can move by 0.2. In that functional VASP repeated 49 formation energies to 0.02 eV on average (0.7% of their mean size), and 99 levels to under 0.01 eV (0.3% of the gap). In 59 cases from across this kind, a search with three times the starts found an HSE06 state that was over 0.1 eV lower (4% of a typical gap) at 10 of 195 charges, by up to 0.85 eV, though at none in a Mo or W dichalcogenide.", "definitions": "A defect counts as named while its guests stay near their sites and no other atom leaves its own by most of a bond. Other defects of the same atoms, such as swaps, weren't searched in full. Charge transition levels are thermodynamic, between the lowest shapes and spins found at each charge, and include the weakly screened energy of charging a sheet in vacuum. Of the band gaps, only the screened hybrid's and G₀W₀'s have that energy too, so a level just beyond another method's edge (a negative depth) can be inside a free sheet's gap. The screened hybrid's depths can be a few tenths of an eV too large, as its gap is mostly wider than G₀W₀'s and lacks spin–orbit coupling. A substrate or a dielectric would narrow the gap, and make donors and acceptors shallower. A carrier spreads over the cell if its mean weight on the outer half of the atoms is over 60% of that on all. A charge that is only such a carrier isn't counted, and a method that doesn't hold a charge has no value for its levels. A defect that is positive at mid-gap acts as a donor, and one that is negative as an acceptor, while a neutral one may still be a deep trap. There two charges are given where a level lies within 0.1 eV, and a neutral defect's spread carrier counts as given up. The screening length is 2π times the in-plane polarisability. One-electron levels are Kohn–Sham eigenvalues above that method's valence band, aligned by the far atoms with no charge correction. They're among the ten bands on either side of the last filled one, less those that spread over the cell. Without spin or spin–orbit coupling each holds two electrons. HSE06's solid reservoirs have r²SCAN+rVV10's cells, which are scaled to its own minimum unless they hold layers, chains or molecules. In a limit that is rich in one of the host's elements, the monolayer sets the other's, and no further compound is considered. A method in which the monolayer is unstable against its elements has no such limits. Heights count from the bent sheet, and nearest atoms are in Å from the defect's middle, with z along the normal. Moments are Hirshfeld's. A small v is a vacancy.", "notes": ["HSE06 suits metals poorly, so its formation energies that rest on metallic Pt are less sure, though the levels don't rest on that. In HSE06, r²SCAN+rVV10 and rev-vdW-DF2 that metal has a cohesion of about 4.9, 6.1 and 5.9 eV an atom.", "Pt_ad(+1) is counted, in r²SCAN+rVV10 and the runs that start from it, with another shape. There: One Pt lies 1.76 Å beyond the sheet's outer plane of atoms, bridging two atoms, with 2 Se at 2.40 Å.", "At the charge +2, HSE06 didn't hold a further hole at the defect.", "In HSE06 the level to the charge -2 lies well inside the conduction band, and isn't listed.", "In the screened hybrid the charge +1 is stable over less than 0.15 eV, which is within the method's error."], "host_values": {"lattice_constants_Å": {"HSE06": [3.287], "r²SCAN+rVV10": [3.299], "rev-vdW-DF2": [3.304]}, "bonds_in_HSE06_Å": {"W–Se": [2.52]}, "band_gap_eV": {"HSE06": 2.08, "screened hybrid": 2.58, "r²SCAN+rVV10": 1.7, "rev-vdW-DF2": 1.6, "r²SCAN+rVV10 with spin–orbit coupling": 1.41, "G₀W₀ from r²SCAN, on HSE06's structure": 2.35}, "valence_band_from_the_vacuum_eV": {"HSE06": -5.47, "screened hybrid": -5.77, "r²SCAN+rVV10": -5.34, "rev-vdW-DF2": -5.31, "r²SCAN+rVV10 with spin–orbit coupling": -5.09}, "static_screening_length_in_r²SCAN+rVV10_Å": 44.1, "formation_energy_eV_per_formula_unit": {"HSE06": -1.94, "r²SCAN+rVV10": -1.62, "rev-vdW-DF2": -1.48}}, "formation_energy_when_neutral_eV": {"from fcc Pt": {"HSE06": 2.92, "r²SCAN+rVV10": 3.42, "rev-vdW-DF2": 3.21}}, "energy_released_as_the_free_neutral_atom_joins_the_sheet_eV": {"HSE06": 1.94, "r²SCAN+rVV10": 2.69, "rev-vdW-DF2": 2.69}, "charge_with_the_Fermi_level_at_mid_gap": {"HSE06": "0", "screened hybrid": "0", "r²SCAN+rVV10": "0", "rev-vdW-DF2": "0"}, "charges_stable_within_the_gap": {"HSE06": [0], "screened hybrid": [1, 0, -1]}, "charge_transition_levels": [{"transition": "(+1/0)", "caution": "Some of these results are doubtful; see the notes after them.", "from_the_vacuum_eV": {"HSE06": -5.74, "screened hybrid": -5.72, "r²SCAN+rVV10": -6.04, "rev-vdW-DF2": -6.01, "r²SCAN+rVV10 with spin–orbit coupling": -5.95}, "above_the_valence_band_eV": {"HSE06": -0.26, "screened hybrid": 0.05, "r²SCAN+rVV10": -0.69, "rev-vdW-DF2": -0.7, "r²SCAN+rVV10 with spin–orbit coupling": -0.86}, "below_the_conduction_band_eV": {"HSE06": 2.34, "screened hybrid": 2.53, "r²SCAN+rVV10": 2.39, "rev-vdW-DF2": 2.3, "r²SCAN+rVV10 with spin–orbit coupling": 2.27}, "notes_on_the_results": {"caution": ["At the charge +1, r²SCAN+rVV10 has another shape or spin than HSE06, and rev-vdW-DF2 starts from that. At the charge +1 the carrier is lower when spread over the cell in r²SCAN+rVV10, where a higher state that holds it is counted."]}}, {"transition": "(0/-1)", "from_the_vacuum_eV": {"HSE06": -3.22, "screened hybrid": -3.4, "r²SCAN+rVV10": -3.48, "rev-vdW-DF2": -3.62, "r²SCAN+rVV10 with spin–orbit coupling": -3.5}, "above_the_valence_band_eV": {"HSE06": 2.25, "screened hybrid": 2.37, "r²SCAN+rVV10": 1.87, "rev-vdW-DF2": 1.7, "r²SCAN+rVV10 with spin–orbit coupling": 1.58}, "below_the_conduction_band_eV": {"HSE06": -0.17, "screened hybrid": 0.21, "r²SCAN+rVV10": -0.16, "rev-vdW-DF2": -0.1, "r²SCAN+rVV10 with spin–orbit coupling": -0.17}}], "agreement_of_the_methods": "HSE06, r²SCAN+rVV10 and rev-vdW-DF2 agree on the sign of the formation energy from the elements, and span 0.50 eV, or 15% of the largest. HSE06, screened hybrid, r²SCAN+rVV10 and rev-vdW-DF2 agree on its charge at mid-gap. From the vacuum, the 4 functionals' (+1/0) levels span 0.32 eV, or 15% of HSE06's gap. From the vacuum, the 4 functionals' (0/-1) levels span 0.40 eV, or 19% of HSE06's gap.", "states": [{"charge": 1, "method": "HSE06", "net_spin_μB": 1, "structure": "One Pt lies 1.25 Å beyond the sheet's outer plane of atoms, in line with a site of W along the normal, with 3 Se at 2.40 (×2) and 2.44 Å and 1 W at 2.83 Å.", "largest_moments_μB": ["Pt 0.30", "W 0.15", "W 0.06", "W 0.05"], "Bader_charges_e": ["Pt -0.07"], "one_electron_levels_in_the_gap_eV": {"HSE06": ["1.78: up, empty, 40% on Pt, 33% on W, 26% on Se", "0.23: down, empty, 47% on W, 28% on Se, 24% on Pt", "1.90: down, empty, 38% on Pt, 34% on W, 28% on Se"], "r²SCAN+rVV10 with spin–orbit coupling": ["0.04: empty", "0.71: empty", "0.89: empty"]}, "charge_correction_eV": 0.77, "nearest_atoms": ["Pt 0.00 0.00 2.99", "Se -1.80 -1.04 1.80", "Se 1.81 -1.04 1.80", "Se 0.00 2.11 1.76", "W 0.00 0.02 0.16"]}, {"charge": 0, "method": "HSE06", "net_spin_μB": 0, "structure": "One Pt lies 1.22 Å beyond the sheet's outer plane of atoms, in line with a site of W along the normal, with 3 Se at 2.40 Å and 1 W at 2.78 Å.", "Bader_charges_e": ["Pt -0.20"], "one_electron_levels_in_the_gap_eV": {"HSE06": ["2.04: empty, 46% on W, 28% on Se, 26% on Pt"], "r²SCAN+rVV10 with spin–orbit coupling": ["1.30 (×2): empty"]}, "nearest_atoms": ["Pt 0.00 0.00 2.97", "Se 0.00 2.10 1.80", "Se 1.82 -1.05 1.80", "Se -1.81 -1.05 1.80", "W 0.00 0.00 0.19"]}, {"charge": -1, "method": "HSE06", "net_spin_μB": 1, "structure": "One Pt lies 1.38 Å beyond the sheet's outer plane of atoms, in line with a site of W along the normal, with 3 Se at 2.42 Å and 1 W at 2.95 Å.", "largest_moments_μB": ["Pt 0.51", "W 0.17"], "Bader_charges_e": ["Pt -0.42"], "one_electron_levels_in_the_gap_eV": {"HSE06": ["0.02: up, filled, 38% on W, 31% on Pt, 31% on Se", "0.19 (×2): up, filled, 41% on W, 32% on Pt, 27% on Se", "1.67: up, filled, 41% on Pt, 33% on W, 26% on Se", "0.25: down, filled, 37% on W, 34% on Se, 29% on Pt", "0.33 (×2): down, filled, 40% on Pt, 33% on W, 27% on Se"], "r²SCAN+rVV10 with spin–orbit coupling": ["0.07: filled", "0.20: filled", "0.25 (×2): filled", "1.10: filled"]}, "charge_correction_eV": 0.83, "nearest_atoms": ["Pt 0.00 0.00 3.11", "Se 0.00 2.03 1.80", "Se 1.76 -1.02 1.80", "Se -1.76 -1.02 1.80", "W 0.00 0.00 0.16"], "next_states_found": [{"higher_by_eV": {"HSE06": 0.19}, "net_spin_μB": 1, "structure": "One Pt lies 1.75 Å beyond the sheet's outer plane of atoms, in a hollow, with 3 Se at 2.53 Å."}]}], "lowest_neutral_shapes_of_the_search": [{"method": "r²SCAN+rVV10, roughly, in the small cell", "above_the_lowest_eV": 0.0, "net_spin_μB": 0, "structure": "One Pt lies 1.18 Å beyond the sheet's outer plane of atoms, in line with a site of W along the normal, with 3 Se at 2.39 Å and 1 W at 2.76 Å."}, {"method": "r²SCAN+rVV10, roughly, in the small cell", "above_the_lowest_eV": 0.44, "net_spin_μB": 0, "structure": "One Pt lies 2.12 Å beyond the sheet's outer plane of atoms, in line with a site of Se along the normal, with 1 Se at 2.20 Å."}, {"method": "r²SCAN+rVV10, roughly, in the small cell", "above_the_lowest_eV": 0.58, "net_spin_μB": 0, "structure": "One Pt lies 1.62 Å beyond the sheet's outer plane of atoms, in a hollow, with 3 Se at 2.46, 2.48 and 2.50 Å."}, {"method": "r²SCAN+rVV10, roughly, in the small cell", "above_the_lowest_eV": 1.01, "net_spin_μB": 2, "structure": "One Pt lies 1.91 Å beyond the sheet's outer plane of atoms, bridging two atoms, with 2 Se at 2.49 Å."}], "run_times": ["r²SCAN+rVV10 single point in our DFT code (48 atoms): 18 s on 4 vCPUs (AMD EPYC).", "r²SCAN+rVV10 rough relaxations of the search, up to eight in turn, in our DFT code, 18 runs (49 atoms): 76 to 2,623 s each on 4 vCPUs (AMD EPYC, Intel Xeon).", "relaxations with a learned potential, and not DFT (49 atoms): 9 s on one shared H100.", "relaxations with the learned potential PET-MAD, and not DFT (49 atoms): 87 s on 16 vCPUs (Intel Xeon).", "r²SCAN+rVV10 single point in our DFT code, 6 runs (108 to 109 atoms): 47 to 167 s each on 16 vCPUs (AMD EPYC, Intel Xeon).", "r²SCAN+rVV10 relaxation in our DFT code, 10 runs (109 atoms): 93 to 523 s each on 16 vCPUs (AMD EPYC, Intel Xeon).", "HSE06 single point in our DFT code (108 atoms): 14 s on one H200.", "HSE06 relaxation in our DFT code, 3 runs (109 atoms): 16 to 27 s each on one H200.", "HSE06 relaxation in our DFT code, 8 runs (109 atoms): 14 to 28 s each on one H100.", "HSE06 search for a lower electronic state in our DFT code, 3 runs (109 atoms): 46 to 57 s each on one H200.", "r²SCAN+rVV10 search for a lower electronic state in our DFT code, 5 runs (109 atoms): 298 to 2,758 s each on 16 vCPUs (AMD EPYC, Intel Xeon).", "screened hybrid single point in our DFT code (108 atoms): 36 s on one H200.", "screened hybrid single point with a search for a lower electronic state in our DFT code (109 atoms): 199 s on one H200.", "rev-vdW-DF2 single point in our DFT code (108 atoms): 27 s on 16 vCPUs (AMD EPYC).", "rev-vdW-DF2 relaxation with a search for a lower electronic state in our DFT code, 4 runs (109 atoms): 138 to 239 s each on 16 vCPUs (AMD EPYC, Intel Xeon).", "r²SCAN+rVV10 spin–orbit single point in our DFT code (108 atoms): 15 s on one H200.", "r²SCAN+rVV10 spin–orbit single point with a search for a lower electronic state in our DFT code (109 atoms): 48 s on one H200.", "screened hybrid single point with a search for a lower electronic state in our DFT code, 2 runs (109 atoms): 61 to 162 s each on one H100.", "r²SCAN+rVV10 spin–orbit single point with a search for a lower electronic state in our DFT code, 2 runs (109 atoms): 24 to 51 s each on one H100.", "HSE06 search for a lower electronic state in our DFT code (109 atoms): 1,486 s on 32 vCPUs (Intel Xeon).", "screened hybrid single point with a search for a lower electronic state in our DFT code (109 atoms): 6,249 s on 32 vCPUs (Intel Xeon).", "r²SCAN+rVV10 spin–orbit single point with a search for a lower electronic state in our DFT code (109 atoms): 447 s on 32 vCPUs (AMD EPYC)."]}